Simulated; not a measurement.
{"formula": "Ba2Pt4Bi3Sb", "space_group": "P-4m2", "property": "electric field gradients and quadrupole couplings", "method": {"name": "r²SCAN+rVV10", "program": "dft", "known_error": "These runs use's own PAW data, which differ from the ground state's."}, "notes": ["Spin–orbit coupling is left out, which can move the gradients at and beside Pt, Bi and Sb. In our tests it moved some heavy elements' by next to nothing, and Bi's in Bi₂Se₃ by over half."], "caution": "Some of these results are doubtful; see the notes after them.", "values": {"sites": {"Ba": {"Vzz_1e21_V_per_m2": -0.79, "asymmetry": 0.69, "isotope": "137Ba", "quadrupole_coupling_size_MHz": 4.53, "highest_NQR_line_MHz": 2.43}, "Pt1": {"Vzz_1e21_V_per_m2": 1.18, "asymmetry": 0.0}, "Pt2": {"Vzz_1e21_V_per_m2": -0.52, "asymmetry": 0.0}, "Pt3": {"Vzz_1e21_V_per_m2": -2.65, "asymmetry": 0.28}, "Bi1": {"Vzz_1e21_V_per_m2": -40.2, "asymmetry": 0.0, "Vzz_axis": "along c", "isotope": "209Bi", "quadrupole_coupling_size_MHz": 410, "highest_NQR_line_MHz": 68.4}, "Bi2": {"Vzz_1e21_V_per_m2": 3.77, "asymmetry": 0.87, "Vzz_axis": "along c (towards a neighbouring Pt)", "isotope": "209Bi", "quadrupole_coupling_size_MHz": 38.5, "highest_NQR_line_MHz": 6.01}, "Sb": {"Vzz_1e21_V_per_m2": -12.8, "asymmetry": 0.0, "isotope": "121Sb", "quadrupole_coupling_size_MHz": 168, "highest_NQR_line_MHz": 50.4}}}, "structure": {"cell": {"a": 4.902, "c": 10.646}, "sites": [["Ba", "2g", 0, 0.5, 0.2435], ["Pt", "1a", 0, 0, 0], ["Pt", "1b", 0.5, 0.5, 0], ["Pt", "2g", 0, 0.5, 0.6159], ["Bi", "1c", 0.5, 0.5, 0.5], ["Bi", "2g", 0, 0.5, 0.8762], ["Sb", "1d", 0, 0, 0.5]], "relaxed_in": "r²SCAN+rVV10", "starting_structure": "a calculated one from the Alexandria database"}, "ground_state": {"method": "r²SCAN+rVV10", "program": "dft", "energy_above_hull_meV_per_atom": 34, "magnetic_order": "none"}, "notes_on_the_results": {"notes": ["The gradients are for atoms at rest. Vzz is the tensor's principal value of largest size. A coupling is the size of eQVzz/h, for the isotope's tabulated quadrupole moment Q (Stone, IAEA, INDC(NDS)-0833, 2021, and for Bi arXiv:2503.19488). A site's number counts its element's sites in the structure's order.", "By Löwdin's projections in the DFT code, Bi1's p orbital along the axis of Vzz holds 1.20 electrons, and the two across it 1.00 each on average; Bi2's p orbital along the axis of Vzz holds 1.09 electrons, and the two across it 1.12 each on average. These counts move charge from anions to cations, so they compare only between sites with like neighbours, and to about 0.03 electron. In our tests such counts followed large changes of a gradient, but not always those of about 10%.", "The gradient at Pt1, Pt2 and Pt3 is what is left of large parts that cancel.", "At Ba, Pt1, Pt2, Pt3 and Sb, a coarser mesh of k-points may change the gradient by up to a quarter, or by 0.04 × 10²¹ V/m² where it is small.", "We haven't compared a gradient at Pt1, Pt2 and Pt3 with measurement, so the known error doesn't cover it.", "Where the asymmetry is near 1, Vzz's sign and axis say little."]}, "run_times": {"this_property": ["r²SCAN+rVV10 single point with electric field gradients (10 atoms, 1,568 k-points): 61 s on 4 vCPUs (Intel Xeon).", "r²SCAN+rVV10 single point with electric field gradients on a coarser k-mesh as a check (10 atoms, 726 k-points): 47 s on 4 vCPUs (Intel Xeon).", "r²SCAN+rVV10 single point (10 atoms, 384 k-points): 55 s on 4 vCPUs (AMD EPYC).", "Together these used 11 vCPU-minutes."]}}